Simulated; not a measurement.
{"formula": "MnPd6Ga2", "space_group": "C2/m", "property": "magnetic ground state among collinear orders", "method": {"name": "r²SCAN", "program": "dft", "known_error": "On metals of V to Ni other than oxides and halides in our tests, it told rightly whether a magnet has a net moment or is an antiferromagnet in 82 of 96, made strong magnets' net moments 14% too large on average, and gave moments to 13 of 22 that have no magnetic order. Its competing phases and elements may have used any of our builds. Put on one zero, their energies agreed within 0.13 meV per atom in nine of ten, but about one magnetic run in fifty ended in another state."}, "notes": ["The moments are spins alone, and a site's is that within a sphere whose radius is about 0.4 of its atom's shortest bond.", "A label such as Pd1 counts that element's sites, in the structure's order.", "Plain r²SCAN's moments in the antiferromagnetic metals that we tested were about right where the measured ones are large, but 1 to 2 μB too high where those are about 2 μB or less. Plain r²SCAN also gives moments, small or large, to many metals that have no magnetic order."], "caution": "Some of these results are doubtful; see the notes after them.", "structure": {"cell": {"a": 8.28, "b": 4.053, "c": 8.048, "beta": 101.91}, "sites": [["Mn", "2a", 0, 0, 0], ["Pd", "4i", 0.006, 0, 0.3191], ["Pd", "4i", 0.3374, 0, 0.4452], ["Pd", "4i", 0.3386, 0, 0.0989], ["Ga", "4i", 0.3168, 0, 0.7612]], "relaxed_in": "r²SCAN", "starting_structure": "a calculated one from the Alexandria database"}, "values": {"magnetic_order": "antiferromagnetic", "kind_of_order_is_decided_in_this_method": true, "net_moment_μB_per_formula_unit": 0.0, "site_moments_μB": {"Mn": [4.04, -4.04], "Pd1": [0.07, -0.07], "Pd2": [0.03, -0.03], "Pd3": [0.06, -0.06]}, "list_of_orders": [{"order": "the ground state's order (spins opposed in none of the Mn–Mn pairs at 4.05 Å, all at 4.61 Å and none at 8.05 Å)", "energy_meV_per_magnetic_atom": -24}, {"order": "parallel spins", "energy_meV_per_magnetic_atom": 0}, {"order": "spins opposed in none of the Mn–Mn pairs at 4.05 Å, all at 4.61 Å and all at 8.05 Å", "energy_meV_per_magnetic_atom": 3.9}, {"order": "spins opposed in all of the Mn–Mn pairs at 4.05 Å, half at 4.61 Å and none at 8.05 Å", "energy_meV_per_magnetic_atom": 14.6}]}, "ground_state": {"method": "r²SCAN", "program": "dft", "energy_above_hull_meV_per_atom": 71}, "notes_on_the_results": {"notes": ["By their coarse meshes of k-points, the list's energies can be several meV off.", "Spins are parallel out to 4.05 Å, and opposed in all of the Mn–Mn pairs at 4.61 Å. The spins form alternating (100) layers, 4.1 Å apart.", "This is the lowest state found from six collinear starts. The list's distances and energies, per Mn, are from rougher runs with fewer k-points, on the structure relaxed from parallel spins. With the two compared states relaxed and with the full k-points, this state lies 29 meV per Mn below parallel spins. The list leaves out further states, from +24 up."]}}